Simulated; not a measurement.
{"material": "amorphous Si₀.₉Be₀.₁O₁.₉ on GaN", "family": "amorphous insulators on GaN and silicon carbide", "design": {"channel": "GaN", "host": "Si", "guest": "Be", "share": 0.1, "nitrogen": 0}, "what": "band alignment of amorphous Si₀.₉Be₀.₁O₁.₉ on GaN(0001)", "method": "The line-up is the mean of 10 stacks in r²SCAN, and the insulator's edges are the median of 6 vibrating cells in dielectric-dependent PBE0. All were quenched with the learned potential PET-MAD. The channel's edges are HSE06's, with spin–orbit coupling. The code is our DFT code, but for the channel's lattice and spin–orbit shift and the permittivity, which are VASP's. The interfaces are abrupt, with no interlayer. A stack has a gap if r²SCAN gives it over 0.3 eV at its one k-point. The others are averaged in, and the barriers are unsound if they are the majority. The optical permittivity is from r²SCAN in VASP.", "check_against_measurements": {"summary": "Barriers for holes were compared with 18 photoemission values from three groups, mostly of simple oxides on GaN. A change of insulator within one group's values was 0.63 eV off, against 1.03 eV for predicting no change, but among the metal oxides alone it was hardly better than predicting no change. Barriers for electrons failed the same check (1.6 eV off, no better than no change), and oxynitrides, the interface's own dipole and the other properties are unchecked.", "properties": {"barrier for holes": {"bar": "missed, with an error in a change of 0.63 eV, where 0.5 was allowed and predicting no change gives 1.03", "least_change_taken_as_resolved": "0.65 eV"}}, "failed": {"barrier for electrons": "an error in a change of 1.63 eV, against a bar of 0.50 and 1.60 for predicting no change"}}, "caveats": ["The hybrid's gaps of these glasses can miss those of real films by about 2 eV either way. Silica's is 9.9 eV against a measured 8.9 (Afanas'ev and Stesmans, 2000), and MgO's barriers on GaN are 2.3 eV for holes and 0.1 for electrons, against a measured 1.2 and 2.8 (Supardan and colleagues, 2019)."], "caution": "Some of these results are doubtful; see the notes after them.", "against_photoemission": "This very pair wasn't compared. In the check's SiO₂ on GaN, the barrier for holes is within 0.1 eV of the median of 2 series of measurements (whose values span 1.2 eV). This design may miss by another amount.", "percent_of_stacks_with_a_gap": 90.0, "channel_gap_ev": 3.154, "values": {"electron_barrier_ev": 3.824, "hole_barrier_ev": 2.538, "insulator_gap_ev": 9.516, "density_g_cm3": 2.239, "optical_permittivity": 2.16}, "standard_errors_of_sampling": {"electron_barrier_ev": 0.277, "hole_barrier_ev": 0.282, "insulator_gap_ev": 0.172, "density_g_cm3": 0.023, "optical_permittivity": 0.012}, "definitions": "The barrier for holes is the channel's valence edge less the insulator's, and that for electrons is the insulator's conduction edge less the channel's. By our own rule, the glass's valence edge passes over one filled level for every 20 anions, which in oxides usually puts it 0.2 to 0.7 eV under the highest, and with nitrogen can put it further. Its conduction edge passes over up to as many empty levels that are spread over fewer than ten atoms.", "notes_on_the_results": {"known_limit": "Against 12 measured cases on GaN and SiC, ten of this method's conduction edges were within about 0.8 eV, as often high as low. MgO's was about 3 eV too low, and that of an oxide of Al and Ti 1.5 eV too high. So a change in the barrier for electrons between insulators was no better than predicting none. "}, "run_times": ["r²SCAN and HSE06 on the channel's crystal in our DFT code (4 atoms): 11 s on 16 vCPUs (Intel Xeon).", "melt, quench and vibrations of the glass with PET-MAD, 6 runs (116 atoms): 2,391 to 2,605 s each on 4 vCPUs (AMD EPYC).", "r²SCAN relaxation of the glass in our DFT code, 6 runs (116 atoms): 122 to 390 s each on 16 vCPUs (AMD EPYC, Intel Xeon).", "levels of the glass in our DFT code, once with HSE06 and twice with dielectric-dependent PBE0, 6 runs (116 atoms): 245 to 318 s each on 16 vCPUs (AMD EPYC, Intel Xeon).", "melt and quench of the insulator on the channel with PET-MAD, 10 runs (299 atoms): 760 to 2,266 s each on 16 vCPUs (AMD EPYC, Intel Xeon).", "r²SCAN relaxation of the stack in our DFT code, 10 runs (389 atoms): 322 to 597 s each on 16 vCPUs (AMD EPYC, Intel Xeon)."]}